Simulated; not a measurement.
{"material": "amorphous SiO₂/largely crystalline HfO₂ with an oxide layer of 75% Pr and 25% Ba", "family": "dipole layers between amorphous silica and largely crystalline hafnia", "design": {"dopant": "Ba", "codopant": "Pr", "share": 75}, "added_cations_1e14_per_cm2": {"Ba": 1.81, "Pr": 5.44}, "method": "Learned potentials made this structure. NEP89 quenched the two films, and PET-MAD relaxed them, and then, with every mass set to 25 u, melted the middle of the stack at 5000 K, held it at 3200 K for 4.5 ps, cooled it to 1400 K in 9 ps and then to 100 K, and relaxed it. r²SCAN in our DFT code at 500 eV (PAW, Γ point, dipole correction) then relaxed it for up to 12 steps, towards 0.12 eV/Å. Atoms tagged 0 stayed where the potentials put them, and those tagged 2 moved as one body. The undoped stacks' and crystalline oxides' values were calculated beforehand in our DFT code, with the same PAW files. A threshold shift is the vacuum step of a blank, which is the same stack with a layer of HfO₂, less this stack's. The learned potential is poor for open 4f shells, so it melted La in place of Pr, and only the DFT relaxation tells the two apart. There Pr is trivalent, with its 4f electrons held in the core, so their levels are left out of the gap.", "check_against_measurements": "This method missed its check: for six elements, differences between mean shifts were 0.32 V off, where 0.25 was allowed and predicting no change gives 0.44. That supports a large change's direction, and not its size. The other quantities are unchecked. No measured shift was compared for Ba. No measured shift was compared for Pr.", "limits": "There is no silicon channel, gate metal or fixed charge, and the layer was put at the interface by hand. The potentials have no explicit long-range electrostatics. PET-MAD's energies favour large dipoles more than r²SCAN's do, so it probably exaggerates differences between layers. The slab's free faces can set its gap. The melt's height is fixed by an assumed volume for each oxide, which the added thickness mostly repeats.", "note": "This is one small glass. Its step scatters from glass to glass by 0.6 to 1.2 V, depending on the layer, so only the mean of many is a prediction. A state's shares are as our DFT code divides it among the atoms, and another division would give other shares.", "caution": "Some of these results are doubtful; see the notes after them.", "zero_of_the_shifts": "The blank only adds HfO₂ to HfO₂, which should shift nothing, yet its vacuum step lies 0.26 ± 0.05 V from that of the stack with no layer, for an unknown cause. So the zero of these shifts is unsure by about that much, and those from the blank were mostly more negative than the measured ones.", "threshold_shift_of_all_cells_V": {"mean": -0.905, "standard_error": 0.081, "cells": 128, "mean_from_the_stack_with_no_layer": -0.641}, "r2SCAN": {"vacuum_step_hafnia_less_silica_eV": -1.498, "slab_gap_eV": 2.357, "highest_filled_state_shares": {"Si": 0.07, "O": 0.93, "Hf": 0.0, "Pr": 0.0, "Ba": 0.0}, "lowest_empty_state_shares": {"Si": 0.0, "O": 0.5, "Hf": 0.5, "Pr": 0.0, "Ba": 0.0}, "threshold_shift_V": 0.337, "largest_force_left_eV_per_angstrom": 0.095, "dopants": {"Ba": {"effective_coordination_number": 6.18, "oxygen_bond_angstrom": 2.8, "share_of_its_oxygens_on_Si": 0.6, "share_of_its_oxygens_on_Hf": 0.4}, "Pr": {"effective_coordination_number": 5.78, "oxygen_bond_angstrom": 2.429, "share_of_its_oxygens_on_Si": 0.42, "share_of_its_oxygens_on_Hf": 0.54}}, "Si_O_Si_bridges": 42, "oxygens_on_one_Si": 12, "O_O_bonds": 0}, "structure_from_the_learned_potentials": {"cell_angstrom": [10.5, 10.5, 30.0], "elements": "Si Si O O Si O Si O Si Si O O O O O O Si O O Si O O Si O O O O O Si O O O O Si O O Si Si O O Si O Si Si O O Si Si O O O O O O Si O O O O O O O Si O O Si O Si Si O O Si O O O O O O Hf O Hf O O O Hf O O O O O O O Hf O O Hf O O O Hf O Hf Hf Hf Hf O Hf O Hf Hf O Hf O O O O O Hf O O Hf Hf O O Hf Hf O O O O O O O O O Hf Hf O O O Hf O Hf Hf O Pr Pr O Ba Pr Ba Pr O Pr Pr O O O O O O O O", "tags": "0101000011100001110111100100111111100110000111000101011000111001111011102221111221112111112212221111212212212112212121122121211112111222112111121111111111111111111", "positions_angstrom": [[4.026, 0.804, 6.405], [7.967, 3.778, 11.858], [7.85, 9.579, 5.559], [6.834, 7.279, 10.211], [6.425, 9.243, 6.317], [7.815, 1.216, 8.773], [9.622, 6.257, 6.234], [5.628, 2.714, 9.052], [4.932, 8.579, 14.681], [2.639, 2.506, 10.956], [10.381, 8.631, 10.838], [0.784, 2.546, 5.714], [5.471, 4.987, 5.765], [0.204, 5.222, 5.534], [9.85, 6.064, 7.853], [6.084, 6.426, 12.656], [7.338, 2.75, 8.963], [4.332, 7.008, 9.337], [6.724, 6.075, 7.826], [5.899, 6.427, 9.196], [10.388, 4.591, 10.113], [3.646, 3.668, 10.485], [0.215, 4.328, 11.689], [9.876, 7.841, 5.887], [8.093, 5.905, 5.725], [1.886, 9.954, 9.812], [2.8, 4.302, 5.653], [1.184, 4.244, 7.727], [7.305, 6.73, 11.656], [7.645, 2.833, 10.613], [1.816, 6.078, 9.437], [2.069, 1.972, 9.544], [6.808, 3.453, 12.903], [4.71, 3.949, 9.321], [5.713, 5.028, 9.981], [3.598, 0.368, 7.938], [8.024, 10.09, 8.682], [4.582, 5.992, 13.061], [8.14, 5.365, 11.562], [4.524, 2.376, 6.249], [1.084, 0.961, 6.017], [5.212, 10.276, 5.933], [9.383, 9.387, 6.129], [9.003, 9.183, 11.488], [9.499, 3.422, 12.375], [4.096, 7.295, 13.994], [1.238, 4.073, 6.115], [2.177, 0.593, 8.727], [4.113, 4.438, 7.906], [4.511, 0.417, 16.599], [6.049, 7.687, 5.918], [1.412, 9.662, 12.608], [2.629, 0.649, 5.536], [8.077, 9.666, 10.25], [4.061, 0.811, 15.098], [6.734, 9.429, 7.919], [9.28, 9.691, 7.734], [1.032, 0.646, 7.605], [7.985, 3.774, 8.02], [1.407, 3.184, 11.819], [3.619, 5.912, 11.739], [10.432, 10.447, 5.436], [4.257, 4.004, 6.348], [9.142, 10.29, 12.652], [0.546, 5.575, 12.622], [3.061, 6.649, 10.331], [2.45, 7.901, 11.158], [0.467, 5.274, 8.747], [1.413, 9.119, 11.087], [8.279, 7.901, 12.248], [2.604, 1.554, 15.093], [6.55, 6.152, 6.232], [5.341, 9.95, 23.752], [7.807, 8.531, 22.41], [2.792, 10.074, 23.866], [5.177, 1.692, 14.311], [5.291, 8.208, 16.26], [0.13, 1.243, 21.933], [0.484, 3.199, 18.709], [10.314, 10.102, 23.908], [9.643, 1.527, 23.556], [2.28, 1.736, 18.121], [0.066, 8.367, 21.834], [2.468, 8.508, 18.053], [9.41, 4.865, 23.423], [8.071, 2.92, 17.927], [4.364, 3.208, 19.665], [9.976, 8.478, 18.551], [4.544, 5.033, 17.846], [0.018, 5.067, 21.745], [2.903, 6.731, 23.793], [7.831, 4.679, 22.239], [3.278, 1.427, 19.832], [0.406, 3.19, 23.702], [8.276, 6.557, 23.883], [6.563, 10.135, 22.183], [7.631, 0.114, 16.592], [7.011, 5.261, 18.658], [5.11, 5.4, 21.624], [3.686, 5.242, 19.77], [5.371, 1.475, 21.947], [6.122, 3.604, 14.855], [4.046, 8.414, 23.304], [1.736, 3.186, 22.177], [5.928, 10.15, 17.687], [2.559, 8.44, 21.89], [1.448, 10.137, 22.259], [9.913, 5.052, 18.638], [4.098, 1.227, 23.556], [8.966, 1.741, 16.476], [1.783, 2.853, 20.252], [9.468, 8.206, 23.461], [0.216, 6.617, 23.765], [5.126, 8.625, 21.543], [2.636, 4.979, 21.949], [0.184, 3.042, 16.656], [5.624, 1.918, 24.564], [5.877, 6.54, 17.502], [8.04, 6.708, 20.635], [8.494, 3.137, 24.265], [6.772, 6.506, 22.366], [8.462, 4.735, 20.065], [7.882, 1.047, 22.835], [2.079, 4.608, 18.441], [4.166, 5.114, 23.458], [3.412, 8.555, 19.864], [5.25, 3.01, 16.553], [7.089, 3.194, 20.305], [2.204, 6.7, 20.123], [3.322, 3.191, 23.627], [2.005, 10.224, 20.173], [6.582, 5.447, 15.895], [8.03, 2.925, 15.202], [5.394, 6.943, 23.74], [2.576, 1.322, 22.035], [1.529, 6.641, 22.195], [6.004, 3.394, 18.39], [7.795, 10.227, 20.328], [5.854, 4.47, 24.244], [9.595, 3.013, 20.23], [8.214, 1.637, 19.607], [4.638, 7.02, 19.236], [8.412, 8.426, 19.664], [6.683, 2.984, 23.325], [4.45, 10.196, 19.255], [2.87, 3.794, 16.343], [0.897, 1.159, 13.457], [9.881, 1.155, 18.411], [9.247, 5.137, 15.819], [8.489, 9.204, 14.758], [5.841, 1.041, 11.95], [1.458, 7.163, 13.929], [10.186, 0.43, 15.421], [1.036, 6.705, 17.931], [1.151, 10.31, 17.556], [6.963, 8.288, 18.295], [4.488, 4.696, 14.018], [1.714, 5.745, 15.775], [6.334, 1.323, 18.688], [3.809, 9.777, 14.49], [10.092, 7.644, 15.181], [6.258, 9.073, 13.941], [3.219, 1.392, 11.921]]}, "structure_after_r2SCAN": {"cell_angstrom": [10.5, 10.5, 30.0], "elements": "Si Si O O Si O Si O Si Si O O O O O O Si O O Si O O Si O O O O O Si O O O O Si O O Si Si O O Si O Si Si O O Si Si O O O O O O Si O O O O O O O Si O O Si O Si Si O O Si O O O O O O Hf O Hf O O O Hf O O O O O O O Hf O O Hf O O O Hf O Hf Hf Hf Hf O Hf O Hf Hf O Hf O O O O O Hf O O Hf Hf O O Hf Hf O O O O O O O O O Hf Hf O O O Hf O Hf Hf O Pr Pr O Ba Pr Ba Pr O Pr Pr O O O O O O O O", "tags": "0101000011100001110111100100111111100110000111000101011000111001111011102221111221112111112212221111212212212112212121122121211112111222112111121111111111111111111", "positions_angstrom": [[4.026, 0.804, 6.405], [7.93, 3.874, 11.69], [7.85, 9.579, 5.559], [6.783, 7.354, 10.171], [6.425, 9.243, 6.317], [7.815, 1.216, 8.773], [9.622, 6.257, 6.234], [5.628, 2.714, 9.052], [4.951, 8.843, 14.317], [2.585, 2.551, 10.918], [10.357, 8.678, 10.755], [0.784, 2.546, 5.714], [5.471, 4.987, 5.765], [0.204, 5.222, 5.534], [9.85, 6.064, 7.853], [6.097, 6.482, 12.608], [7.335, 2.764, 8.796], [4.309, 7.074, 9.247], [6.724, 6.075, 7.826], [5.872, 6.469, 9.159], [10.36, 4.615, 10.088], [3.654, 3.655, 10.47], [0.167, 4.409, 11.664], [9.876, 7.841, 5.887], [8.093, 5.905, 5.725], [1.939, 9.936, 9.777], [2.8, 4.302, 5.653], [1.184, 4.244, 7.727], [7.3, 6.82, 11.601], [7.804, 3.008, 10.378], [1.798, 6.101, 9.389], [2.018, 1.988, 9.516], [6.66, 3.559, 12.592], [4.722, 3.958, 9.313], [5.684, 5.078, 9.96], [3.598, 0.368, 7.938], [8.024, 10.09, 8.682], [4.553, 6.144, 12.928], [8.165, 5.476, 11.494], [4.524, 2.376, 6.249], [1.084, 0.961, 6.017], [5.212, 10.276, 5.933], [9.383, 9.387, 6.129], [8.999, 9.228, 11.454], [9.436, 3.517, 12.345], [4.074, 7.536, 13.7], [1.238, 4.073, 6.115], [2.177, 0.593, 8.727], [4.113, 4.438, 7.906], [4.478, 0.622, 16.281], [6.049, 7.687, 5.918], [1.38, 9.699, 12.536], [2.629, 0.649, 5.536], [8.041, 9.678, 10.242], [3.986, 1.015, 14.801], [6.734, 9.429, 7.919], [9.28, 9.691, 7.734], [1.032, 0.646, 7.605], [7.835, 3.683, 7.683], [1.369, 3.279, 11.778], [3.634, 5.958, 11.6], [10.432, 10.447, 5.436], [4.257, 4.004, 6.348], [9.172, 10.371, 12.568], [0.456, 5.669, 12.588], [3.044, 6.698, 10.239], [2.388, 7.9, 11.116], [0.467, 5.274, 8.747], [1.384, 9.147, 11.032], [8.301, 7.95, 12.23], [2.5, 1.702, 14.859], [6.55, 6.152, 6.232], [5.104, 10.358, 23.275], [7.57, 8.939, 21.932], [2.554, 10.482, 23.388], [5.073, 1.928, 14.021], [5.339, 8.477, 15.868], [-0.13, 1.63, 21.443], [0.344, 3.631, 18.258], [10.077, 10.51, 23.431], [9.406, 1.935, 23.078], [2.249, 2.143, 17.691], [-0.209, 8.786, 21.323], [2.344, 8.867, 17.556], [9.173, 5.273, 22.945], [7.964, 3.244, 17.573], [4.218, 3.599, 19.284], [9.898, 8.903, 18.144], [4.454, 5.358, 17.428], [-0.245, 5.509, 21.259], [2.666, 7.139, 23.316], [7.594, 5.087, 21.761], [3.157, 1.817, 19.424], [0.17, 3.598, 23.225], [8.039, 6.965, 23.406], [6.326, 10.543, 21.705], [7.551, 0.428, 16.306], [6.873, 5.6, 18.348], [4.884, 5.78, 21.17], [3.487, 5.63, 19.288], [5.134, 1.883, 21.469], [6.042, 3.79, 14.591], [3.809, 8.822, 22.826], [1.499, 3.594, 21.699], [5.873, 10.469, 17.448], [2.322, 8.848, 21.412], [1.21, 10.545, 21.782], [9.782, 5.446, 18.173], [3.861, 1.635, 23.079], [8.867, 2.052, 16.167], [1.635, 3.262, 19.793], [9.231, 8.614, 22.983], [-0.021, 7.025, 23.287], [4.928, 8.974, 21.106], [2.399, 5.387, 21.471], [0.084, 3.364, 16.202], [5.387, 2.326, 24.087], [5.824, 6.836, 17.121], [7.942, 7.102, 20.24], [8.256, 3.545, 23.787], [6.535, 6.914, 21.888], [8.379, 5.141, 19.663], [7.645, 1.455, 22.357], [1.948, 4.997, 17.997], [3.928, 5.522, 22.98], [3.194, 8.91, 19.373], [5.145, 3.245, 16.261], [7.004, 3.549, 19.958], [1.991, 7.1, 19.653], [3.085, 3.599, 23.149], [1.812, 10.626, 19.693], [6.576, 5.67, 15.575], [7.94, 3.143, 14.839], [5.158, 7.351, 23.262], [2.339, 1.73, 21.557], [1.292, 7.049, 21.718], [5.9, 3.742, 18.076], [7.637, 10.595, 19.896], [5.617, 4.878, 23.767], [9.516, 3.448, 19.827], [8.143, 2.018, 19.28], [4.451, 7.398, 18.763], [8.387, 8.817, 19.325], [6.446, 3.392, 22.847], [4.315, 10.567, 18.926], [2.82, 4.028, 16.0], [0.824, 1.274, 13.262], [9.802, 1.561, 18.077], [9.3, 5.33, 14.978], [8.45, 9.432, 14.677], [5.763, 1.07, 11.721], [1.505, 7.4, 13.682], [10.099, 0.652, 15.204], [0.842, 7.079, 17.364], [1.04, 10.713, 17.194], [6.909, 8.6, 17.971], [4.352, 4.889, 13.91], [1.703, 5.989, 15.408], [6.237, 1.684, 18.371], [3.807, 10.007, 14.132], [10.185, 7.94, 15.095], [6.266, 9.334, 13.548], [3.072, 1.404, 11.882]]}, "notes_on_the_results": {"known_limit": "Where our DFT code holds a lanthanide's 4f shell in the core, it uses pslibrary's PAW files with an added f projector. That projector was set by agreement with VASP, so a repeat in VASP isn't wholly independent. "}, "run_times": ["melt and quench of 2 cells with the learned potential PET-MAD, 64 runs (163 atoms): 4,009 to 5,451 s each on 4 vCPUs (AMD EPYC).", "r²SCAN relaxation in our DFT code, 128 runs (163 atoms): 138 to 1,197 s each on 16 vCPUs (AMD EPYC, Intel Xeon).", "HSE06 single point in our DFT code, 4 runs (163 atoms): 580 to 788 s each on 16 vCPUs (AMD EPYC)."]}